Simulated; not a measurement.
{"formula": "Cs2Ag2HgCl6", "space_group": "R-3m", "property": "orbital make-up of the electronic states", "method": {"name": "r²SCAN+rVV10, with Löwdin's projections of the states", "program": "our DFT code", "known_error": "In our tests on 61 crystals, our DFT code and VASP agreed within 0.05 eV on a centre and 1 point on a share nine times in ten, but another choice of orbitals often changes a share by 10 to 60% of itself, and typically moves a centre by 0.1 eV, or by 0.3 for an early metal's d and 0.7 for a metal's p."}, "notes": ["Our DFT code projects the states on free atoms' orbitals, made orthogonal by Löwdin's method, and our own script averages over energy, so counts and shares are approximate.", "A shell's centre is the mean energy of the middle 80% of its filled states, over all its element's atoms, and its marks are the means around their 10% and 90% points. Its count includes its share of the bonds, so a formally empty shell has one too.", "Energies are from the valence-band top, and states are counted down to −12 eV, or −17 for Cs 5p, Hg 5d and Cl 3p. A shell may have gaps between its marks, so its centre is a mean and needn't be a level. Weight in a distant band can pull a mark far out, and the centre too.", "The shares of the highest filled and the lowest empty state are means over any states that are degenerate with them. Those within 0.3 eV can differ, since a flatter band nearby can outweigh that state.", "The empty d shell of Cs isn't projected on, so the other atoms' shares take in part of that weight.", "These states are calculated without spin–orbit coupling, which would split Cs 5p and Hg 5d.", "The remaining notes are on the crystal's structure and ground state.", "r²SCAN+rVV10 puts Cu's and Ag's filled d levels too high, so such a compound's gap is typically 1 to 2 eV too narrow, and can close."], "caution": "Some of these results are doubtful; see the notes after them.", "structure": {"cell": {"a": 7.799, "c": 19.214}, "sites": [["Cs", "6c", 0, 0, 0.2367], ["Ag", "6c", 0, 0, 0.4265], ["Hg", "3a", 0, 0, 0], ["Cl", "18h", 0.1522, 0.8478, 0.0874]], "relaxed_in": "r²SCAN+rVV10", "starting_structure": "a calculated one from the Alexandria database"}, "values": {"filled_shells": {"Cs 5p": {"electrons_per_atom": 6.0, "centre_eV": -7.12, "lower_mark_eV": -7.2, "upper_mark_eV": -7.1}, "Ag 4d": {"electrons_per_atom": 9.8, "centre_eV": -2.34, "lower_mark_eV": -3.6, "upper_mark_eV": -0.6}, "Hg 5d": {"electrons_per_atom": 10.0, "centre_eV": -5.64, "lower_mark_eV": -6.1, "upper_mark_eV": -3.6}, "Cl 3p": {"electrons_per_atom": 5.7, "centre_eV": -2.12, "lower_mark_eV": -4.4, "upper_mark_eV": -0.6}}, "shares_within_0.3_eV_of_the_valence_band_top_percent": {"Cl 3p": 61, "Ag 4d": 32, "Hg 5d": 5, "the rest": 2}, "shares_within_0.3_eV_of_the_conduction_band_bottom_percent": {"Cl 3p": 14, "Ag 4d": 2, "the rest": 84}, "shares_of_the_highest_filled_state_percent": {"Cl 3p": 62, "Ag 4d": 31, "Hg 5d": 5, "the rest": 1}, "shares_of_the_lowest_empty_state_percent": {"Cl 3p": 10, "Ag 4d": 2, "the rest": 89}}, "ground_state": {"method": "r²SCAN+rVV10", "program": "our DFT code", "energy_above_hull_meV_per_atom": 66, "magnetic_order": "none"}, "notes_on_the_results": {"notes": ["The highest energy at which Cs 5p holds most of the states is −7.00 eV, and the next band begins 0.85 eV above that.", "The rest of the states lies in shells that aren't named, such as most elements' outer s, or in no orbital, as between the atoms. At the conduction-band bottom it is so large that the named shells are a poor description. Most metals' empty p shells aren't projected on, so their neighbours' counts and shares take in part of that weight."]}, "run_times": {"this_property": ["Our DFT code, r²SCAN+rVV10 single point with density of states (11 atoms, 4×4×4 k-mesh, 9×9×9 k-mesh for the density of states): 20 s on 16 vCPUs (Intel Xeon)."]}}